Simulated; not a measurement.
{"formula": "Pb2O3", "space_group": "Pnma", "property": "band gap under pressure", "method": {"name": "r²SCAN, from cells of slightly less and more volume with the shape and atoms relaxed, at 0 K", "program": "dft", "known_error": "In our tests of r²SCAN on nine mostly stiff crystals without moments, the gap's dE/d ln V was on average 1.0 eV from the measured one and its dE/dP 7 meV per GPa, though a soft crystal's error per GPa can be many times that."}, "notes": ["The slopes leave out spin–orbit coupling, which can change them."], "caution": "The crystal's structure or ground state is in some doubt; see the notes after the results.", "values": {"gap_slope_with_pressure_meV_per_GPa": 9.3, "gap_slope_with_log_volume_eV": -1.18, "least_direct_gap_slope_with_log_volume_eV": -1.43, "hydrostatic_bulk_modulus_GPa": 128}, "structure": {"cell": {"a": 6.019, "b": 8.48, "c": 5.877}, "sites": [["Pb", "4a", 0, 0, 0], ["Pb", "4c", 0.0369, 0.25, 0.4972], ["O", "4c", 0.4715, 0.25, 0.5945], ["O", "8d", 0.1974, 0.5427, 0.6909]], "relaxed_in": "r²SCAN", "starting_structure": "a calculated one from the Open Quantum Materials Database"}, "ground_state": {"method": "r²SCAN", "program": "dft", "energy_above_hull_meV_per_atom": 59, "band_gap_eV": 0.67, "band_gap_with_spin_orbit_eV": 0.66, "magnetic_order": "none"}, "notes_on_the_results": {"notes": ["With 2% less and more volume (steps of 0.02 in ln V), and the shape and atoms relaxed, the pressure changes by +2.68 and −2.42 GPa, which is a bulk modulus of 128 GPa. Each 1% of volume changes a by 0.31%, b by 0.35% and c by 0.34%.", "The r²SCAN gap changes by +25 meV when squeezed and by −23 meV when stretched, so dE/d ln V is −1.18 eV and dE/dP is 9.3 meV per GPa.", "The least direct gap changes by +30 meV when squeezed and by −27 meV when stretched, so its dE/d ln V is −1.43 eV and its dE/dP is 11.2 meV per GPa.", "The remaining notes are on the crystal's structure and ground state.", "Another structure of this formula, one from the Materials Project in space group P2_1/c, lies 50 meV per atom below the crystal.", "At its size, the gap in r²SCAN is typically 20 to 40% too narrow, by our tests, and can be under half the real one."]}, "run_times": {"this_property": ["r²SCAN relaxation in a fixed cell, 6 runs (20 atoms, 144 k-points): from 11 s (2 steps) to 24 s (5 steps) on 16 vCPUs, summing to 1.8 min.", "r²SCAN single point with band energies, 3 runs (20 atoms, bands at 49 k-points): from 8 s (72 k-points) to 10 s (90 k-points) on 16 vCPUs (AMD EPYC), summing to 27 s.", "Together these used 36 vCPU-minutes."]}}